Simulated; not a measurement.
{"formula": "Rh2CrSi", "space_group": "I4/mmm", "property": "band gap", "method": {"name": "HSE06, without phonons or spin–orbit coupling", "program": "dft", "known_error": "In our tests HSE06 closed several narrow gaps, of up to 0.3 eV, and an optical one of 0.75 eV. A zero can also be false where the real crystal has a lower symmetry."}, "notes": ["The remaining notes are on the crystal's structure and ground state.", "r²SCAN can give a metal moments that are too large, or that the real one lacks, and can choose the wrong order."], "structure": {"cell": {"a": 3.898, "c": 6.868}, "sites": [["Rh", "4d", 0, 0.5, 0.25], ["Cr", "2a", 0, 0, 0], ["Si", "2b", 0, 0, 0.5]], "relaxed_in": "r²SCAN", "starting_structure": "a calculated one from the Alexandria database"}, "values": {"band_gap_eV": 0.0}, "ground_state": {"method": "r²SCAN", "program": "dft", "energy_above_hull_meV_per_atom": 0, "band_gap_eV": 0.0, "magnetic_order": "antiferromagnetic"}, "run_times": {"this_property": ["HSE06 single point with band energies (8 atoms, 144 k-points, bands at 6 k-points, spin-polarised): 31 s on 16 vCPUs (AMD EPYC).", "HSE06 single point (8 atoms, 144 k-points, spin-polarised): 22 s on 16 vCPUs (AMD EPYC).", "Together these used 14 vCPU-minutes."]}}